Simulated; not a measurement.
{"formula": "FrAgGeF6", "space_group": "P312", "property": "relaxed structure and formation energy", "method": {"name": "r²SCAN", "program": "dft", "known_error": "On oxides and halides in our tests, it missed measured formation enthalpies by 0.07 eV per atom and volumes by 1% on average."}, "notes": ["A learned potential took the relaxation's first steps, and DFT finished it. No distortion of lower symmetry was looked for, except any that an order of spins or orbitals brings, so the crystal may be unstable against one.", "The values with spin–orbit coupling rest on a further run, with no atom moved. All the others leave it out.", "The hull is built from a list of measured and predicted phases of these elements, in the same method. Most of those were relaxed by a learned potential and then loosely by DFT, which in a few left the potential's cell as it was.", "Our list of phases has no other structure of this formula, so none was compared.", "Nearly all the compounds of Fr from which the hull is built are copies of like elements' compounds, so a missing competing phase is likelier than usual.", "Francium has no stable isotope, so this crystal is radioactive.", "r²SCAN puts Cu's and Ag's filled d levels too high, so such a compound's gap is typically 1 to 2 eV too narrow, and can close.", "With spin–orbit coupling a gap in r²SCAN is usually too narrow, so it needn't be nearer the real one than the gap without."], "structure": {"cell": {"a": 5.91, "c": 6.176}, "sites": [["Fr", "1a", 0, 0, 0], ["Ag", "1d", "1/3", "2/3", 0.5], ["Ge", "1f", "2/3", "1/3", 0.5], ["F", "6l", 0.4207, 0.0795, 0.6687]], "relaxed_in": "r²SCAN", "before_relaxation": {"source": "a guess, made by putting other elements into another crystal's structure, with its cell estimated from like compounds, by learned potentials and a fit to DFT's volumes", "space_group": "P312", "cell": {"a": 5.969, "c": 5.953}, "sites": [["Fr", "1a", 0, 0, 0], ["Ag", "1d", "1/3", "2/3", 0.5], ["Ge", "1f", "2/3", "1/3", 0.5], ["F", "6l", 0.4208, 0.0799, 0.676]]}}, "values": {"formation_energy_eV_per_atom": -2.493, "energy_above_hull_meV_per_atom": 23, "band_gap_eV": 3.49, "gap_is_direct": true, "least_direct_gap_eV": 3.49, "density_g_per_cm3": 4.6, "volume_Å3_per_atom": 20.76, "magnetic_order": "none", "formation_energy_with_spin_orbit_eV_per_atom": -2.491, "band_gap_with_spin_orbit_eV": 3.36, "least_direct_gap_with_spin_orbit_eV": 3.36, "dimensions_of_bonding": 3, "is_polar": false, "nearest_neighbours_Å": {"Ge–F": 1.81, "Ag–F": 2.46, "Fr–F": 3.07}, "neighbours": {"Fr": "6 F at 3.07 Å", "Ag": "6 F at 2.46 Å", "Ge": "6 F at 1.81 Å [GeF₆ octahedron]", "F": "1 Ge at 1.81 Å, 1 Ag at 2.46 Å (Ge–F–Ag 105°) and 1 Fr at 3.07 Å"}, "shortest_distances_of_other_pairs_Å": {"Ag–Ge": 3.41}, "lowest_mixture_of_other_formulas": [{"formula": "Ag2GeF6", "space_group": "P2_1/c", "share_of_atoms": 0.5, "formation_energy_eV_per_atom": -2.054, "structure_is_from": "Alexandria"}, {"formula": "Fr2GeF6", "space_group": "Fm-3m", "share_of_atoms": 0.5, "formation_energy_eV_per_atom": -2.978, "structure_is_by_analogy": true}], "energy_above_that_mixture_meV_per_atom": 23}, "notes_on_the_results": {"notes": ["Through its 6 F, Ag shares edges with 3 Ge. Through its 6 F, Ge shares edges with 3 Ag. That count leaves out Fr.", "The formation energy is relative to bcc Fr (a calculated form, as the solid has never been made), fcc Ag, diamond Ge and F₂ molecules.", "The relaxed crystal is itself among the listed phases, one built by analogy with a form of CsAgGeF₆.", "No moments survive from a start with parallel spins.", "The band gap is direct, at Γ."]}, "run_times": {"relaxation_and_ground_state": ["The learned potential PET-MAD, first guess at the structure, which DFT may not use (9 atoms): 12 s on 4 vCPUs (Intel Xeon).", "r²SCAN single point, 3 runs (9 atoms): from 9 s (4×4×4 k-mesh) to 37 s (4×4×4 k-mesh, spin-polarised) on 4 vCPUs (Intel Xeon), summing to 71 s.", "r²SCAN relaxation (9 atoms, 4×4×4 k-mesh, 5 steps): 49 s on 4 vCPUs (Intel Xeon).", "r²SCAN single point with band energies, 2 runs (9 atoms, 4×4×4 k-mesh): 12 s (bands at 9 k-points) and 27 s (bands at 63 k-points) on 4 vCPUs (Intel Xeon).", "r²SCAN+SOC single point with band energies, 2 runs (9 atoms, 4×4×4 k-mesh): 28 s (bands at 11 k-points) and 94 s (with a search for the band edges over many further k-points) on 16 vCPUs (Intel Xeon).", "Together these used 44 vCPU-minutes."]}}